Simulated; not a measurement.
{"formula": "C10H9NO6Zn", "space_group": "P-1", "property": "band gap", "method": {"name": "HSE06, without phonons or spin–orbit coupling, but for the values that name the coupling", "program": "dft"}, "notes": ["HSE06's band edges were sought on its k-mesh, at points where the ground state's bands lie at or near their edges, and where its own levels pointed to a narrower gap. So a place that symmetry doesn't fix is usually taken from those bands, and is only rough.", "Coordinates of k are in the reciprocal axes of the conventional cell."], "structure": {"cell": {"a": 7.648, "b": 8.916, "c": 8.891, "alpha": 115.15, "beta": 102.21, "gamma": 100.67}, "sites": [["N", "2i", 0.2437, 0.1709, 0.0915], ["H", "2i", 0.0802, 0.9418, 0.6833], ["H", "2i", 0.126, 0.1779, 0.1293], ["H", "2i", 0.127, 0.2119, 0.8806], ["H", "2i", 0.1798, 0.4804, 0.3444], ["H", "2i", 0.2296, 0.0411, 0.018], ["H", "2i", 0.2741, 0.4034, 0.0764], ["H", "2i", 0.3577, 0.4431, 0.7926], ["H", "2i", 0.366, 0.2267, 0.2034], ["H", "2i", 0.3767, 0.2568, 0.9454], ["Zn", "2i", 0.4012, 0.8927, 0.2557], ["C", "2i", 0.0303, 0.8186, 0.5633], ["C", "2i", 0.0861, 0.5589, 0.37], ["C", "2i", 0.0953, 0.4976, 0.7464], ["C", "2i", 0.1506, 0.7191, 0.5231], ["C", "2i", 0.1541, 0.2409, 0.5483], ["C", "2i", 0.1684, 0.6687, 0.9117], ["C", "2i", 0.215, 0.3974, 0.705], ["C", "2i", 0.2563, 0.2668, 0.9911], ["C", "2i", 0.2858, 0.1393, 0.5004], ["C", "2i", 0.3462, 0.782, 0.647], ["O", "2i", 0.1089, 0.7922, 0.9202], ["O", "2i", 0.2268, 0.0062, 0.3485], ["O", "2i", 0.2945, 0.6769, 0.0378], ["O", "2i", 0.409, 0.9451, 0.7626], ["O", "2i", 0.4359, 0.6771, 0.635], ["O", "2i", 0.4479, 0.1916, 0.6091]], "relaxed_in": "r²SCAN+rVV10", "starting_structure": "a measured one from the Crystallography Open Database"}, "values": {"band_gap_eV": 4.61, "gap_type": "indirect", "valence_top_at": "zone-boundary point k = (0, 0.5, 0)", "conduction_bottom_at": "zone-boundary point k = (0, 0, 0.5)", "least_direct_gap_eV": 4.67, "least_direct_gap_at": "near k = (−0.01, 0.32, 0.16)", "band_gap_with_spin_orbit_eV": 4.61}, "ground_state": {"method": "r²SCAN+rVV10", "program": "dft", "energy_above_hull_meV_per_atom": 145, "band_gap_eV": 3.59, "magnetic_order": "none"}, "notes_on_the_results": {"notes": ["Spin–orbit coupling doesn't change the gap in r²SCAN on this structure, and so is taken not to change HSE06's."], "on_the_method": {"known_error": "In our tests on crystals other than halides to which it gave 4 to 6 eV, HSE06 missed 14 measured band gaps by 0.4 eV on average, nearly always too narrow, and 28 edges of absorption by as much, either way."}}, "run_times": {"this_property": ["HSE06 single point with band energies (54 atoms, 12 k-points, bands at 7 k-points): 55 s on 16 vCPUs (AMD EPYC).", "r²SCAN single point, 2 runs (54 atoms): 12 s (3×3×3 k-mesh) and 29 s (96 k-points) on 16 vCPUs (AMD EPYC).", "r²SCAN single point with band energies, 3 runs (54 atoms, 3×3×3 k-mesh): from 14 s (bands at 15 k-points) to 32 s (bands at 88 k-points) on 16 vCPUs (AMD EPYC), summing to 61 s.", "r²SCAN+SOC single point with band energies (54 atoms, 3×3×3 k-mesh, with a search for the band edges over many further k-points): 29 s on 16 vCPUs (AMD EPYC).", "Together these used 50 vCPU-minutes.", "Of these, the runs added for a study of the band edges with spin–orbit coupling (methods run: r²SCAN, r²SCAN+SOC) used 35 vCPU-minutes.", "A calculation may also rest on runs that weren't added for it."]}}